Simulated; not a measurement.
{"formula": "Ba2ScIrO6", "space_group": "Fm-3m", "property": "magnetic moments under pressure", "method": {"name": "r²SCAN, from cells of slightly less and more volume with the shape and atoms relaxed, at 0 K", "program": "dft", "known_error": "In our tests of r²SCAN on three strongly magnetic metals, the net moment's fall with pressure was within 12% of the measured one in two of them, but three times too small in YFe₂, and in 29 crystals whose d ln m/d ln V was 1 or more, another meta-GGA found no magnetic order in half, and typically differed by a factor of two in the rest."}, "notes": ["The values leave out spin–orbit coupling.", "The remaining notes are on the crystal's structure and ground state.", "Without a U, r²SCAN can turn an insulating oxide or halide with moments into a metal.", "The magnetic orders were compared without spin–orbit coupling, which is strong on Ir, and can change which is lowest.", "r²SCAN can give a metal moments that are too large, or that the real one lacks, and can choose the wrong order."], "caution": "The crystal's structure or ground state is in some doubt; see the notes after the results.", "values": {"log_moment_slope_with_log_volume": 0.1, "hydrostatic_bulk_modulus_GPa": 164}, "structure": {"cell": {"a": 8.145}, "sites": [["Ba", "8c", 0.25, 0.25, 0.25], ["Sc", "4a", 0, 0, 0], ["Ir", "4b", 0.5, 0.5, 0.5], ["O", "24e", 0.2577, 0, 0]], "relaxed_in": "r²SCAN", "starting_structure": "a guess, made by putting other elements into a known structure and scaling its cell"}, "ground_state": {"method": "r²SCAN", "program": "dft", "energy_above_hull_meV_per_atom": 0, "magnetic_order": "ferromagnetic"}, "notes_on_the_results": {"notes": ["With 2% less and more volume (steps of 0.02 in ln V), and the shape and atoms relaxed, in the same magnetic order, the pressure changes by +3.42 and −3.13 GPa, which is a bulk modulus of 164 GPa.", "The integral of the spin density's size, which is 0.21 μB per atom, changes by −0.20% when squeezed and by +0.20% when stretched, so d ln m/d ln V is 0.10. The net moment doesn't change.", "The remaining notes are on the crystal's structure and ground state.", "The crystal's relaxation began in space group P2_1/c with 20 atoms in the primitive cell, and ended within 0.03 Å of the higher symmetry of space group Fm-3m.", "The Ir ions lie on a symmetry axis and, by a rough count from the net moment, may have their d level partly filled. Uniform strains that split it led to no clearly lower state, but no run started from a Jahn–Teller distortion that alternates from ion to ion. So r²SCAN could have missed a gap that needs such a distortion, or an order of the orbitals or charges.", "By the formula's charges, its Ir has four 5d electrons, and in an octahedron spin–orbit coupling usually leaves such an ion with no moment (J = 0). So the real crystal may well have no moments on Ir, and no order of them. In our tests K₂OsBr₆ and Ba₂YIrO₆ kept their moments even with the coupling, though both are really non-magnetic (Warzanowski et al., doi:10.1103/PhysRevB.108.125120, 2023; and Hammerath et al., arXiv:1707.06027, 2017)."]}, "run_times": {"this_property": ["r²SCAN relaxation in a fixed cell, 5 runs (20 atoms, 360 k-points, spin-polarised): from 25 s (2 steps) to 41 s (3 steps) on 16 vCPUs (AMD EPYC), summing to 2.7 min."]}}